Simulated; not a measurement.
{"formula": "CrTiGeO6", "space_group": "P4_2nm", "property": "relaxed structure and formation energy", "method": {"name": "r²SCAN+U (U = 1 eV on Cr and 1.4 eV on Ti)", "program": "dft", "known_error": "On oxides and halides with a U in our tests, it missed measured formation enthalpies by 0.03 eV per atom and volumes by 1% on average. Its competing phases and elements may have used any of our builds. Put on one zero, their energies agreed within 0.13 meV per atom in nine of ten, but about one magnetic run in fifty ended in another state."}, "notes": ["A learned potential took the relaxation's first steps, and DFT finished it. No distortion of lower symmetry was looked for, except any that an order of spins or orbitals brings, so the crystal may be unstable against one.", "The hull is built from a list of measured and predicted phases of these elements, in the same method. Most of those were relaxed by a learned potential and then loosely by DFT, which in a few left the potential's cell as it was.", "The energies of the metals with a U, and of O₂, F₂ and Cl₂, each have a shift that is fitted to measured formation enthalpies.", "A label such as O1 counts that element's sites, in the structure's order.", "The formation energy is relative to Cr's fitted energy, Ti's fitted energy, diamond Ge and O₂'s fitted energy.", "Our list of phases has no other structure of this formula, so none was compared.", "Its gap is called direct or indirect in the zone of the magnetic cell, which is twice as large as the crystal's primitive cell and folds its bands.", "r²SCAN+U can choose the wrong magnetic order, or give one to a crystal that really has none."], "caution": "Some of these results are doubtful; see the notes after them.", "structure": {"cell": {"a": 4.471, "c": 8.789}, "sites": [["Cr", "2a", 0, 0, 0], ["Ti", "2a", 0, 0, 0.3283], ["Ge", "2a", 0, 0, 0.6669], ["O", "4c", 0.1911, 0.1911, 0.8318], ["O", "4c", 0.199, 0.199, 0.5049], ["O", "4c", 0.2011, 0.2011, 0.1658]], "relaxed_in": "r²SCAN+U (U = 1 eV on Cr and 1.4 eV on Ti)", "before_relaxation": {"source": "a calculated one from the Alexandria database", "space_group": "P4_2nm", "cell": {"a": 4.538, "c": 8.887}, "sites": [["Cr", "2a", 0, 0, 0], ["Ti", "2a", 0, 0, 0.3277], ["Ge", "2a", 0, 0, 0.667], ["O", "4c", 0.1917, 0.1917, 0.8319], ["O", "4c", 0.1973, 0.1973, 0.5044], ["O", "4c", 0.2003, 0.2003, 0.1678]]}}, "values": {"formation_energy_eV_per_atom": -2.382, "energy_above_hull_meV_per_atom": 49, "band_gap_eV": 0.66, "gap_is_direct": false, "least_direct_gap_eV": 0.82, "density_g_per_cm3": 5.08, "volume_Å3_per_atom": 9.76, "magnetic_order": "antiferromagnetic", "kind_of_order_is_decided_in_this_method": true, "net_moment_μB_per_formula_unit": 0.0, "dimensions_of_bonding": 3, "is_polar": true, "nearest_neighbours_Å": {"Ge–O": 1.89, "Cr–O": 1.9, "Ti–O": 1.91}, "neighbours": {"Cr": "6 O (2 at 1.90, 2 at 1.91 and 2 at 1.93 Å) [CrO₆ octahedron, angles 79 to 100°]", "Ti": "6 O (2 at 1.91, 2 at 1.95 and 2 at 2.00 Å) [TiO₆ octahedron, angles 78 to 99°]", "Ge": "6 O (4 at 1.89 and 2 at 1.90 Å) [GeO₆ octahedron, angles 80 to 99°]", "O1": "1 Ge at 1.89 Å, 1 Cr at 1.91 Å and 1 Ti at 1.95 Å", "O2": "1 Ge at 1.90 Å, 1 Cr at 1.90 Å and 1 Ti at 2.00 Å", "O3": "1 Ge at 1.89 Å, 1 Ti at 1.91 Å and 1 Cr at 1.93 Å"}, "shortest_distances_of_other_pairs_Å": {"Cr–Ti": 2.88, "Cr–Ge": 2.93, "Ti–Ge": 2.98}, "lowest_mixture_of_other_formulas": [{"formula": "CrO2", "space_group": "P4_2/mnm", "share_of_atoms": 0.333, "formation_energy_eV_per_atom": -2.077, "structure_is_from": "the Materials Project"}, {"formula": "GeO2", "space_group": "P4_2/mnm", "share_of_atoms": 0.333, "formation_energy_eV_per_atom": -1.917, "structure_is_from": "the Materials Project"}, {"formula": "TiO2", "space_group": "I4_1/amd", "share_of_atoms": 0.333, "formation_energy_eV_per_atom": -3.301, "structure_is_from": "the Materials Project"}], "energy_above_that_mixture_meV_per_atom": 49}, "notes_on_the_results": {"notes": ["Through its 6 O, Cr shares edges with 1 Ti and 1 Ge, and corners with 4 Ti and 4 Ge. Through its 6 O, Ti shares edges with 1 Cr and 1 Ge, and corners with 4 Cr and 4 Ge. Through its 6 O, Ge shares edges with 1 Cr and 1 Ti, and corners with 4 Cr and 4 Ti.", "The TiO₂ in the mixture lies 8 meV per atom below its usual form, which is in space group P4_2/mnm (COD 9001681).", "Occupations of the d shells' natural orbitals, out of 1 for each spin, with U = 1 eV on Cr and 1.4 eV on Ti: Cr, majority 0.97 × 2, 0.39 × 2, 0.38 and minority 0.32 × 2, 0.19, 0.15, 0.09; Ti, majority 0.30, 0.29, 0.18, 0.16, 0.11 and minority 0.30, 0.29, 0.17, 0.16, 0.11.", "The electrons with a U may settle in several states, and this is the lowest that a search found in this cell.", "In our tests on oxides of tetravalent or pentavalent Cr, so narrow a gap in r²SCAN with a U was typically a quarter of HSE06's. So it may be several times too narrow, though the only one that we could set against measurement was too wide."]}, "run_times": {"relaxation_and_ground_state": ["The learned potential PET-OMat, first guess at the structure, which DFT may not use (18 atoms): 19 s on 4 vCPUs (AMD EPYC).", "r²SCAN+U single point, 15 runs: from 13 s (18 atoms, 100 k-points, light settings) to 47 s (18 atoms, 75 k-points, spin-polarised) on 4 vCPUs (AMD EPYC), summing to 6.7 min.", "r²SCAN+U single point, 11 runs (spin-polarised): from 15 s (18 atoms, 288 k-points) to 65 s (36 atoms, 144 k-points) on 16 vCPUs (AMD EPYC), summing to 5.7 min.", "r²SCAN+U search for the lowest filling of the orbitals, 2 runs (spin-polarised, light settings): 20 s (36 atoms, 9 k-points) and 61 s (18 atoms, 18 k-points) on 4 vCPUs (AMD EPYC).", "r²SCAN+U relaxation (18 atoms, 100 k-points, spin-polarised, 6 steps): 28 s on 16 vCPUs (AMD EPYC).", "r²SCAN+U single point with band energies, 3 runs (36 atoms, 144 k-points, spin-polarised): from 32 s (bands at 7 k-points) to 65 s (bands at 59 k-points) on 16 vCPUs (AMD EPYC), summing to 2.3 min.", "Together these used 2.8 vCPU-hours."]}}